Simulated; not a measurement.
{"property": "core-level binding energies and their shifts (XPS)", "surface": "α-cristobalite SiO₂(101) with 4.9 single silanols per nm²", "species": "AlHMe2 (hydridodimethylaluminium), adsorbed whole. Its Al is bonded to 1 O of the surface.", "structure_from": "r²SCAN+rVV10 in our DFT code relaxed it, after a search with a learned potential. It's the lowest structure found in which the adsorbate stays whole, and its reactions, which may lead lower, weren't searched for. In that functional it lies at -1.34 eV from the clean slab and the free adsorbate.", "series": ["Core levels after adsorption of compounds of Al on α-cristobalite SiO₂(101) with 4.9 single silanols per nm², changing the ligands", "Core levels after adsorption of AlHMe2 on hydroxylated crystalline oxides, changing the oxide", "Core levels after adsorption of AlHMe2 on hydroxylated SiO₂, changing its form and face", "Core levels after adsorption of AlHMe2 on the metals, nitrides and oxides that meet in selective deposition, changing the surface"], "slab": "The slab was cut from the bulk crystal, with two sheets of tetrahedra. Its lowest layers are held at the bulk's places, and their cut bonds are capped with H. Its top was annealed with the learned potential PET-MAD-S 1.6, and r²SCAN+rVV10 then chose among several forms. Here its cell has 64 O, 32 Si, 23 H, Al and 2 C in all, on 1.63 nm², which makes 0.61 of the added species per nm².", "definition": "A binding energy is the energy that takes one electron out of that atom's core shell, with the other electrons relaxed and the nuclei held, as in the main line of an X-ray photoelectron spectrum (XPS). It counts from the clean face's vacuum level, with the substrate's own lines held where they are on the clean face, as spectra are aligned in practice. A measured spectrum counts from the sample's Fermi level, and so lies several eV lower, so it's the distances between the lines here, the substrate's included, that compare with one. A shift is this line less the other, so that a positive one is a higher binding energy. Its initial-state part is the change in the depth of the shell's Kohn–Sham level without a hole, and its final-state part is the rest, which is negative where the hole is better screened. Satellites, multiplets and vibrations are left out.", "method": "Plane-wave PAW DFT in VASP 6.6.1, in r²SCAN, HSE06 and PBEsol, all on that one structure, with a cutoff of 450 eV, real-space projectors, Gaussian smearing of 0.05 eV, the Γ point, and the Coulomb kernel cut off across the vacuum. The PAW files are O, Si_GW, H, Al_GW and C. Each energy is the difference of two self-consistent total energies, with and without the hole (ΔSCF). The hole is spherical and has no spin, and the rest of the core is frozen. The runs have no spin. The electron leaves the slab. Our own classical correction turns the thin slab, with a hole in every cell, into a thick solid with one hole. It treats the hole as a charge in a layered dielectric (after Komsa and Pasquarello, Phys. Rev. Lett. 110, 095505, 2013), whose permittivity is the slab's own answer to a field in r²SCAN. With a hole the bands' fillings are held, with few or no empty bands, so VASP's warnings of too few bands and of their order are expected. The energy is minimised until a step gains under 3 meV, or for at most 16 steps (twice, if those still gain over 30), in PBEsol from the ground state's orbitals, and then in each other functional from the last one's. That aims at the state which grows out of the ground state, though where the hole pulls an empty level down, electrons can drift into it. Charges are Bader's, from critic2, and count the hole's own. They're only a rough guide to a shift, since a hole makes its atom's basin swell, and the border between two atoms of one element moves easily. So a species' gain of Bader electrons overstates what the hole draws from the slab, most of all where its atom is bonded to the surface. A bond here is a distance within about 0.4 Å of the sum of two covalent radii.", "scale": "The calculation gives only differences, so each functional is made to match one measured line of each element, which no shift depends on: Al 2p3/2 at 72.7 eV from the Fermi level in aluminium (as given by Preobrajenski et al., 2021), with HSE06 made to match r²SCAN on AlCl3 gas instead; C 1s at 290.84 eV in CH4 gas (as given by Wang and Chong, 2025); O 1s at 539.9 eV in H2O gas (as given by Ozaki et al., 2016); Si 2p3/2 at 107.1 eV in SiH4 gas (our estimate from the 107.3 eV that Ozaki et al., 2016 give for Si 2p, which we take for the doublet's centre). ", "known_errors": "Our lab check was on OH, water and small molecules on oxides, half of them on TiO₂. r²SCAN missed 14 measured shifts between two lines of one element in one sample by 0.30 eV on average, or 11% of their mean size (HSE06 by 0.31 eV and PBEsol by 0.29 eV), and by 1.1 at most, and had the right sign in 14 of the 14 of 0.2 eV or more. It missed 4 distances between lines of unlike elements by 0.34 eV on average, or 0.16% (HSE06 by 0.26 eV and PBEsol by 0.53 eV), and by 0.5 at most. That met our own marks. It had no case like this one, with such a species on this sort of substrate, so these values' errors may be larger. The scale of Al is set in a metallic crystal, and carries over to other materials less well. On such scales r²SCAN's binding energies of gases were off from measurements by -0.1 to +0.1 eV for Sn, -1.2 to -0.3 eV for Ti, -1.1 to -0.3 eV for Cr, +0.3 to +0.4 eV for Fe and +0.2 to +0.9 eV for Co (at most 0.3%), and no other element was tested. A distance between such a line and another element's has that error too, and shifts between like compounds should be surer. On the molecules by which we chose the PAW files, r²SCAN's shifts differed on average from those of all-electron PySCF, whose whole core relaxes, by 0.15 eV for Al (6%; 6 molecules; 0.09 eV in the final-state part alone), 0.05 eV for C (1%; 10 molecules; 0.03 eV in the final-state part alone), 0.03 eV for O (2%; 8 molecules; 0.05 eV in the final-state part alone) and 0.18 eV for Si (7%; 6 molecules; 0.11 eV in the final-state part alone). In tests on a few insulators and semiconductors, a line moved by 0.03 eV on average and 0.16 at most with the holes twice as far apart, at the same coverage (21 holes, in PBEsol); by 0.03 eV on average and 0.10 at most with a thicker slab (9 holes, in PBEsol); by 0.01 eV on average and 0.08 at most with a finer k-mesh (15 holes, in PBEsol); by 0.03 eV on average and 0.13 at most with a cutoff of 600 eV and exact projectors (9 holes, in r²SCAN). Between our thin slabs of one compound, the distance of the substrate's own lines from each other varies by up to about 0.4 eV (0.7 in SrTiO₃). No shift of a surface species from a free molecule was checked against measurements, and such a one also has the error of the face's vacuum level. The lines are for this coverage, and include the field of the species in the other cells. In three PBEsol tests outside metals, a quarter of the coverage moved a line by 0.14 to 0.37 eV, or 14 to 27% of the species' change to the vacuum level. A line also depends on its structure: bonds 0.02 Å shorter moved one molecule's Hf 4f by 0.22 eV.", "substrate": {"about": "Its own lines are of a hole on one atom near the clean slab's middle, which is only 4 Å under its outermost atoms, moved by their initial-state shifts to the mean of that element's atoms there.", "binding_energy_eV": {"Si 2p3/2": {"r²SCAN": 108.64, "HSE06": 108.69, "PBEsol": 108.4}, "O 1s": {"r²SCAN": 537.97, "HSE06": 537.95, "PBEsol": 537.94}}, "electronic_permittivity_in_the_slab's_middle_in_r²SCAN": 2.2, "change_of_the_vacuum_level_from_the_clean_face's_in_r²SCAN_eV": 0.14}, "lines": [{"line": "Al 2p3/2", "atom": "Al1", "which_is": "Al in AlHMe2, bonded to H and 2 C, and to O of the surface", "atoms_like_it_with_itself": 1, "bond_lengths_ang": {"H": [1.65], "C": [1.95, 1.96], "surface O": [1.97]}, "height_over_the_clean_face's_outermost_heavy_atom_ang": 1.5, "binding_energy_eV": {"r²SCAN": 78.68, "HSE06": 78.63, "PBEsol": 78.6}, "shifts": [{"from": "free AlHMe2's Al bonded to H and 2 C", "eV": {"r²SCAN": -1.12, "HSE06": -1.13, "PBEsol": -1.18}, "initial-state_part_in_r²SCAN_eV": -0.14, "final-state_part_in_r²SCAN_eV": -0.98}], "in_r²SCAN": {"bader_charge_without_and_with_the_hole_e": [2.29, 2.36], "species'_gain_of_bader_electrons_with_the_hole": 0.16, "correction_for_the_hole's_images_already_included_eV": 2.23}}, {"line": "C 1s", "atom": "C2", "which_is": "C in AlHMe2, bonded to 3 H and Al", "atoms_like_it_with_itself": 2, "bond_lengths_ang": {"H": [1.09, 1.09, 1.1], "Al": [1.96]}, "height_over_the_clean_face's_outermost_heavy_atom_ang": 1.4, "binding_energy_eV": {"r²SCAN": 288.63, "HSE06": 288.65, "PBEsol": 288.7}, "shifts": [{"from": "free AlHMe2's C bonded to 3 H and Al", "eV": {"r²SCAN": -1.02, "HSE06": -1.02, "PBEsol": -1.04}, "initial-state_part_in_r²SCAN_eV": -0.27, "final-state_part_in_r²SCAN_eV": -0.75}], "in_r²SCAN": {"bader_charge_without_and_with_the_hole_e": [-0.71, -1.36], "species'_gain_of_bader_electrons_with_the_hole": 0.08, "correction_for_the_hole's_images_already_included_eV": 2.22}}, {"line": "O 1s", "atom": "O3", "which_is": "surface O bonded to H and Si, and to Al of the species", "atoms_like_it_with_itself": 1, "bond_lengths_ang": {"H": [0.97], "Si": [1.68], "species Al": [1.97]}, "height_over_the_clean_face's_outermost_heavy_atom_ang": 0.0, "binding_energy_eV": {"r²SCAN": 539.91, "HSE06": 539.88, "PBEsol": 539.79}, "shifts": [{"from": "the substrate's own line", "eV": {"r²SCAN": 1.94, "HSE06": 1.93, "PBEsol": 1.85}, "initial-state_part_in_r²SCAN_eV": 1.59, "final-state_part_in_r²SCAN_eV": 0.35}], "in_r²SCAN": {"bader_charge_without_and_with_the_hole_e": [-1.55, null], "correction_for_the_hole's_images_already_included_eV": 2.09}}], "agreement_of_the_functionals": {"shifts_whose_sign_they_agree_on": 3, "shifts_whose_sign_they_disagree_on": 0, "their_mean_span": "0.06 eV, or 4% of the shifts' mean size"}, "clean_face's_top_atoms'_binding_energies_in_r²SCAN_eV": ["O bonded to H and Si, 0.3 Å deep: 538.52", "O bonded to 2 Si, 1.3 Å deep: 538.13", "O bonded to 2 Si, 1.9 Å deep: 538.04", "O bonded to 2 Si, 2.9 Å deep: 537.98"], "structure": {"about": "In Å, with z along the outward normal. The atoms with lines are numbered, and the rest of the species and the slab's nearest atoms follow.", "cell_ang": [[12.857, 0.0, 0.0], [-2.052, 12.692, 0.0], [0.0, 0.0, 23.0]], "atoms": ["Al1 0.00 0.00 0.00", "C2 0.93 1.72 -0.11", "O3 0.80 -1.00 -1.49", "H -1.54 0.17 -0.57", "H 2.02 1.62 0.02", "H 0.58 2.39 0.69", "H 0.76 2.24 -1.05", "C 0.15 -1.30 1.44", "H -0.36 -0.96 2.35", "H -0.31 -2.26 1.18", "H 1.19 -1.50 1.72", "H 0.84 -1.97 -1.43", "H -2.35 -0.90 -1.32", "Si 1.10 -0.32 -2.99", "H -2.42 1.54 -1.06", "O -2.97 -1.51 -1.76", "O -0.20 0.56 -3.32", "O 1.25 -1.54 -4.03", "O 2.41 0.60 -2.87", "O -3.02 2.20 -1.44", "O 1.12 4.00 -3.58", "O -1.38 3.84 -2.83", "O 1.16 -4.38 -1.89"]}, "run_times": ["the ground state of a slab in VASP, in PBEsol and then r²SCAN and then HSE06, with its answer to a field (122 atoms): 959 s on 16 vCPUs (Intel Xeon).", "a core hole of a slab in VASP, in PBEsol and then r²SCAN and then HSE06, 3 runs (122 atoms): 556 to 657 s each on 16 vCPUs (AMD EPYC, Intel Xeon)."]}